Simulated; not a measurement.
{"what": "the Si 2p and N 1s XPS lines at a defect", "defect": "a vacancy of N", "place": "6.2 Å into the amorphous Si₃N₄ from interface 2, Si₃N₄ under SiO₂", "stack": "SiO₂ on Si₃N₄", "model": "The clean cell has 264 atoms and is 11.3 × 11.3 Å in the plane. It repeats 14 Å of amorphous Si₃N₄ and 12 Å of amorphous SiO₂, with no vacuum. The two glasses are one small, fully bonded network, of about 2.8 g/cm³ in the nitride and 2.3 in the oxide. 7% of the nitride's atoms are H, which its band edges and permittivity leave out. The cell is one of 48 networks that were annealed by switching bonds under a model of springs, with 11 H atoms on chosen sorts of site. The learned potential PET-MAD relaxed the lowest, and r²SCAN chose among eight for a low energy, a clean gap and a usual density. The cell was aged until 47 anneals and pushes with PET-MAD proposed nothing that r²SCAN put 0.01 eV lower. r²SCAN then relaxed its atoms and its period. A real interface has many local structures, and this is only one.", "method": "XPS binding energies by ΔSCF in VASP 6.6.1, with plane waves to 420 eV and PAW potentials, in the screened hybrid HSE06, the meta-GGA r²SCAN and the GGA PBEsol, each self-consistent. A binding energy is the total energy with one core electron taken from one atom, less the ground state's, with the atoms held. The valence electrons relax about the hole. The hole is spherical and has no spin, and the other core electrons are frozen, so there are no multiplets, spin–orbit splittings, satellites or widths. The structures were relaxed beforehand in our DFT code's HSE06. The runs have the one k-point (¼, ¼, ¼). The electron leaves the cell, and the hole's periodic images are removed by this study's own solution of Komsa and Pasquarello's model, with the layers' calculated optical permittivities. That leaves a lone hole at its nearest interface, with the thick layer on each side going on for ever, and with any layer of under 8.5 Å between them as it is. No layer has free carriers. The defect has the lowest form that a search found near its site, from starts that were built by rule or proposed by learned potentials. It's named as it was built, and its bonds show what it became. Only a few of the added and near atoms have a hole. Most near ones were picked for a bond to an added atom or for the largest change of their potential in our DFT code, so they aren't typical. Each charge has the spin that a search for lower electronic states found in our DFT code, and keeps it with the hole. Of the charges that stayed at the defect, those given are up to three that HSE06 has lowest as the Fermi level crosses the gap of amorphous Si₃N₄, with the one at its top, and the neutral one of a bare O vacancy. None under −4 was tried, and those over +4 only for some impurities and added protons. The defect's own images are removed by that model too, with static permittivities, and its cell is lined up with the clean stack at the far atoms. The PAW files are H, N, O and Si_GW. VASP's warning from BRMIX comes once, as a charged cell's run starts from neutral atoms' densities, and is harmless there. Where mixing didn't settle, a run went on by direct minimisation, and any error from FEXCP is that first try's.", "known_errors": "Against measurements, this study's HSE06 values (r²SCAN's at metals) were off on average by 0.32 eV (28.4%) in 55 shifts of atoms at interfaces or defects (with the right sign in 50 of the 51 of 0.3 eV or more), 0.33 eV (12.1%) in 16 shifts between layers (with the right sign in 16 of the 16 of 0.3 eV or more) and 0.42 eV (42% of a typical shift of 1 eV) in 38 lines counted from another element's or from a metal's Fermi level. Our marks are 25% with nine right signs in ten for each of the first two groups, and 0.5 eV for the third. By those, the first misses. Without GeO₂'s values, whose miss led us to change Ge's PAW file, the first group was 0.29 eV (26.6%) off, and the first misses. 49 more measured values have no calculated one. A measured peak's assignment to a bonding is itself often inferred, and some were measured on another shell, as Ga's and Ge's 3d. Of the shifts in the first two groups, Si's 36 were 0.20 eV (10.8%) off. As a test of the frozen core, HSE06's shifts between gas molecules were set against all-electron ΔSCF in PySCF: Si 2p was, on average over 5 shifts, 0.26 eV (12%) too large; N 1s was, on average over 5 shifts, 0.07 eV (2%) off. In r²SCAN, a cell of twice the area moved six shifts in three clean stacks by up to 0.04 eV (4% of a shift of 1 eV), and a 4 × 4 mesh of k-points by up to 0.01. A shift between two layers includes this model's interface dipole. Its error can only be judged from the band offsets, which have the functional's own error too. In our DFT code's HSE06 its barrier for holes from amorphous Si₃N₄ into amorphous SiO₂, as a mean over its interfaces, is 0.28 eV (11%) under one laboratory's measurement. Over this study's defects the size checks average 0.02, 0.03 and 0.07 eV at charges 0, ±1 and ±2 (about 9, 3 and 6% of the initial-state changes), though far-reaching forms have none. At ±3 and ±4, where few have one, the correction for the defect's images averages 0.4 eV (25%). No higher charge has one, so those are the least sure. ", "notes": ["With the defect in charge −3, some of its carriers may lie in one of the stack's own traps, and not on the defect; in a cell of twice the area, where it may have relaxed to another form, the potential at these atoms differs by up to 0.34 eV in our DFT code's HSE06.", "An unpaired electron splits the lines of the atoms that it lies on, and the values are of the mean."], "conventions": "A shift is positive where the binding energy is higher, and counts from a layer's mean line in the clean stack: Si 2p and N 1s from that of the amorphous Si₃N₄. A mean line is that of the layer's regular inner atoms, with their mean initial state and the mean screening of up to three of them. A shift's initial-state part is that of the core's Kohn–Sham level in the ground state, and its final-state part is the rest, which comes from how the hole is screened. Each binding energy is calculated as a difference from the same line in a gas, and put on an absolute scale by the measured Si 2p at 107.3 eV in SiH₄ (as given in Ozaki, arXiv:1607.05544, 2016) and N 1s at 405.56 eV in NH₃ (as given in Huang, J. Chem. Theory Comput., 20, 7990, 2024). A shift uses no measured value. The valence edge of amorphous Si₃N₄ is its bulk's, at the layer's middle in the clean stack, in each functional's own bands, and a crystal's includes spin–orbit coupling. Its distance from this cell's last filled level is our DFT code's, with r²SCAN's for PBEsol. A measurement from the Fermi level is higher by that level's height over the edge. An IAO charge is an atom's charge in our DFT code's intrinsic atomic orbitals, in HSE06, without the hole. Atoms keep their numbers in the clean stack. A depth counts from the plane that divides two layers, which an interface's own atoms can lie on either side of. Both interfaces are Si₃N₄ under SiO₂. Added atoms follow the last. A change is an atom's binding energy with the defect, less its own in the clean stack. Places in Å count from the defect's centre, with z across the layers. A size check is what a cell of twice the area, relaxed again, would add to a line's initial-state part, going by the potential at that atom in our DFT code's HSE06. The values don't include it.", "mean_lines_of_the_clean_stack": [{"line": "Si 2p", "layer": "amorphous Si₃N₄", "inner_atoms": 32, "of_which_a_hole_counts_in_the_mean": 3, "shift_eV": "the zero", "Si 2p binding energy from the valence edge of amorphous Si₃N₄, eV": {"HSE06": 100.42, "r²SCAN": 100.98, "PBEsol": 101.09}, "standard_deviation_of_their_initial_state_shifts_in_PBEsol_eV": 0.3, "slope_of_the_layer's_initial_state_shifts_along_z_in_PBEsol_eV_per_nm": 0.0, "part of the line that is screening by the other layers, in the continuum model, eV": 0.04}, {"line": "N 1s", "layer": "amorphous Si₃N₄", "inner_atoms": 42, "of_which_a_hole_counts_in_the_mean": 3, "shift_eV": "the zero", "N 1s binding energy from the valence edge of amorphous Si₃N₄, eV": {"HSE06": 395.91, "r²SCAN": 396.47, "PBEsol": 396.85}, "standard_deviation_of_their_initial_state_shifts_in_PBEsol_eV": 0.38, "slope_of_the_layer's_initial_state_shifts_along_z_in_PBEsol_eV_per_nm": 0.0, "part of the line that is screening by the other layers, in the continuum model, eV": 0.05}, {"line": "Si 2p", "layer": "amorphous SiO₂", "inner_atoms": 17, "of_which_a_hole_counts_in_the_mean": 3, "shift_eV": {"HSE06": 1.57, "r²SCAN": 1.61, "PBEsol": 1.51}, "Si 2p binding energy from the valence edge of amorphous Si₃N₄, eV": {"HSE06": 101.99, "r²SCAN": 102.59, "PBEsol": 102.6}, "standard_deviation_of_their_initial_state_shifts_in_PBEsol_eV": 0.21, "slope_of_the_layer's_initial_state_shifts_along_z_in_PBEsol_eV_per_nm": 0.02, "part of the line that is screening by the other layers, in the continuum model, eV": -0.1}], "the_same_atoms_in_the_clean_stack": [{"atom": "Si134", "place": "6.8 Å into the amorphous Si₃N₄ from interface 2", "bonds_angstrom": {"N16": 1.736, "N65": 1.743, "N30": 1.75, "N40": 1.805}, "iao_charge": 1.45, "Si 2p shift, eV": {"HSE06": 0.34, "r²SCAN": 0.31, "PBEsol": 0.28}, "parts_of_PBEsol's_shift_eV": {"initial_state": 0.36, "final_state": -0.08}}, {"atom": "N7", "place": "5.1 Å into the amorphous Si₃N₄ from interface 1", "bonds_angstrom": {"Si90": 1.751, "Si174": 1.752, "Si173": 1.783}, "bond_angles_degrees": [101, 115, 126], "iao_charge": -1.11, "N 1s shift, eV": {"HSE06": 0.25, "r²SCAN": 0.24, "PBEsol": 0.22}, "parts_of_PBEsol's_shift_eV": {"initial_state": 0.28, "final_state": -0.06}}, {"atom": "N11", "place": "6.4 Å into the amorphous Si₃N₄ from interface 1", "bonds_angstrom": {"Si142": 1.705, "Si118": 1.724, "Si178": 1.753}, "bond_angles_degrees": [114, 115, 130], "iao_charge": -1.12, "N 1s shift, eV": {"HSE06": 0.23, "r²SCAN": 0.24, "PBEsol": 0.22}, "parts_of_PBEsol's_shift_eV": {"initial_state": 0.14, "final_state": 0.08}}], "with_the_defect": [{"charge": "+1", "net_spin_moment_mu_B": 0, "place": "6.2 Å into the amorphous Si₃N₄ from interface 2", "new_bonds_angstrom": {"N7–Si134": 1.94}, "atoms_with_a_hole": [{"atom": "Si134", "which": "2.7 Å from the defect's centre", "place": "6.4 Å into the amorphous Si₃N₄ from interface 1", "bonds_angstrom": {"N65": 1.693, "N30": 1.699, "N16": 1.754, "N7": 1.944}, "iao_charge": 1.44, "Si 2p shift, eV": {"HSE06": 1.18, "r²SCAN": 1.14}, "parts_of_PBEsol's_shift_eV": {"initial_state": 1.16, "final_state": -0.11}, "change_eV": {"HSE06": 0.85, "r²SCAN": 0.83, "PBEsol": 0.77}, "parts_of_PBEsol's_change_eV": {"initial_state": 0.8, "final_state": -0.03}, "size_check_eV": 0.01}, {"atom": "N7", "which": "4.4 Å from the defect's centre", "place": "5.3 Å into the amorphous Si₃N₄ from interface 1", "bonds_angstrom": {"Si174": 1.838, "Si90": 1.847, "Si134": 1.944, "Si173": 2.011}, "iao_charge": -1.0, "N 1s shift, eV": {"HSE06": 1.99, "r²SCAN": 1.93, "PBEsol": 1.82}, "parts_of_PBEsol's_shift_eV": {"initial_state": 2.2, "final_state": -0.38}, "change_eV": {"HSE06": 1.74, "r²SCAN": 1.69, "PBEsol": 1.59}, "parts_of_PBEsol's_change_eV": {"initial_state": 1.92, "final_state": -0.33}, "size_check_eV": 0.05}, {"atom": "N11", "which": "2.8 Å from the defect's centre", "place": "6.4 Å into the amorphous Si₃N₄ from interface 1", "bonds_angstrom": {"Si142": 1.708, "Si118": 1.731, "Si178": 1.746}, "bond_angles_degrees": [112, 118, 129], "iao_charge": -1.1, "N 1s shift, eV": {"HSE06": 0.55, "r²SCAN": 0.55, "PBEsol": 0.51}, "parts_of_PBEsol's_shift_eV": {"initial_state": 0.58, "final_state": -0.07}, "change_eV": {"HSE06": 0.32, "r²SCAN": 0.31, "PBEsol": 0.3}, "parts_of_PBEsol's_change_eV": {"initial_state": 0.44, "final_state": -0.14}, "size_check_eV": -0.03}], "near_atoms_angstrom": {"Si118": [-0.1, -0.86, 1.4], "Si165": [-0.67, -0.79, -1.36], "N30": [1.31, 0.01, 2.0], "N48": [0.55, -1.39], "Si134": [2.03, 1.29, 1.15], "N16": [1.28, 2.4, 0.0], "N11": [0.46, -2.48, 1.18], "H87": [1.61, -0.4, -2.52], "Si178": [1.49, -2.63, -0.22], "N24": [-0.45, -0.11, -3.04], "N53": [-1.46, 2.66, -0.54], "N27": [-1.22, -0.76, 2.74], "N54": [-1.8, -1.6], "Si136": [0.09, 3.0], "N2": [1.54, 1.72], "Si115": [-1.44, 2.92, 1.15], "N86": [-0.04, -2.4], "N7": [2.43, 2.87, 2.21]}, "PBEsol's initial-state changes of the near atoms' lines, with no hole, eV": {"Si118 2p": 0.77, "Si165 2p": 0.35, "N48 1s": 0.62, "Si134 2p": 0.8, "N16 1s": 0.72, "N11 1s": 0.44, "Si178 2p": 0.36, "N24 1s": 0.4, "N53 1s": 0.52, "N27 1s": 0.41, "N54 1s": 0.12, "Si136 2p": 0.49, "N2 1s": 0.47, "Si115 2p": 0.43, "N86 1s": 0.31}}, {"charge": "0", "net_spin_moment_mu_B": 1, "hirshfeld_spins_in_dft's_HSE06": {"Si165": 0.58}, "place": "6.2 Å into the amorphous Si₃N₄ from interface 2", "new_bonds_angstrom": {"Si118–Si175": 2.38}, "broken_bonds_angstrom": {"N30–Si175": 3.48}, "atoms_with_a_hole": [{"atom": "Si134", "which": "2.1 Å from the defect's centre", "place": "6.6 Å into the amorphous Si₃N₄ from interface 2", "bonds_angstrom": {"N30": 1.601, "N16": 1.678, "N65": 1.679}, "bond_angles_degrees": [116, 117, 126], "Si 2p shift, eV": {"HSE06": -0.11, "r²SCAN": -0.23, "PBEsol": -0.23}, "parts_of_PBEsol's_shift_eV": {"initial_state": -0.03, "final_state": -0.2}, "change_eV": {"HSE06": -0.45, "r²SCAN": -0.54, "PBEsol": -0.52}, "parts_of_PBEsol's_change_eV": {"initial_state": -0.39, "final_state": -0.13}, "size_check_eV": -0.01}, {"atom": "N7", "which": "4.6 Å from the defect's centre", "place": "5.2 Å into the amorphous Si₃N₄ from interface 1", "bonds_angstrom": {"Si174": 1.767, "Si90": 1.781, "Si173": 1.814}, "bond_angles_degrees": [100, 120, 122], "N 1s shift, eV": {"HSE06": 0.52, "r²SCAN": 0.49, "PBEsol": 0.46}, "parts_of_PBEsol's_shift_eV": {"initial_state": 0.7, "final_state": -0.24}, "change_eV": {"HSE06": 0.26, "r²SCAN": 0.25, "PBEsol": 0.24}, "parts_of_PBEsol's_change_eV": {"initial_state": 0.42, "final_state": -0.18}, "size_check_eV": -0.02}, {"atom": "N11", "which": "2.9 Å from the defect's centre", "place": "6.2 Å into the amorphous Si₃N₄ from interface 1", "bonds_angstrom": {"Si142": 1.701, "Si178": 1.712, "Si118": 1.758}, "bond_angles_degrees": [111, 116, 131], "N 1s shift, eV": {"HSE06": -0.11, "r²SCAN": -0.09, "PBEsol": -0.1}, "parts_of_PBEsol's_shift_eV": {"initial_state": -0.13, "final_state": 0.03}, "change_eV": {"HSE06": -0.34, "r²SCAN": -0.34, "PBEsol": -0.32}, "parts_of_PBEsol's_change_eV": {"initial_state": -0.27, "final_state": -0.05}, "size_check_eV": -0.04}], "near_atoms_angstrom": {"N30": [0.38, 0.31, 0.83], "Si165": [-0.76, -0.65, -1.62], "Si134": [1.68, 1.17, 0.43], "Si118": [0.48, -0.87, 2.03], "N48": [0.43, -1.82, -1.35], "N11": [0.56, -2.47, 1.31], "Si178": [1.39, -0.19], "N16": [1.4, 2.67, -0.27], "N53": [-1.47, 2.69, -0.56], "H87": [1.62, -0.57, -2.62], "N27": [-1.0, -0.76, 2.94], "N54": [-2.11, -1.74, -1.71], "N2": [-2.35, 1.74], "N24": [-0.48, -0.11, -3.28], "N65": [3.27, 0.63, 0.43], "Si136": [0.03, 3.13, -1.22], "Si115": [-1.46, 2.85, 1.15], "N7": [2.42, 3.13, 2.32]}, "PBEsol's initial-state changes of the near atoms' lines, with no hole, eV": {"N30 1s": -0.09, "Si165 2p": -0.41, "Si134 2p": -0.39, "Si118 2p": -0.69, "N48 1s": 0.55, "N11 1s": -0.27, "Si178 2p": -0.02, "N16 1s": 0.17, "N53 1s": 0.1, "N27 1s": -0.4, "N54 1s": -0.3, "N2 1s": 0.07, "N24 1s": -0.13, "N65 1s": 0.47, "Si136 2p": -0.03, "Si115 2p": 0.13}}, {"charge": "−3", "net_spin_moment_mu_B": 0, "place": "6.2 Å into the amorphous Si₃N₄ from interface 2", "new_bonds_angstrom": {"Si96–Si178": 2.35, "Si118–Si165": 2.53}, "broken_bonds_angstrom": {"N49–Si96": 3.38}, "atoms_with_a_hole": [{"atom": "Si134", "which": "1.8 Å from the defect's centre", "place": "6.5 Å into the amorphous Si₃N₄ from interface 2", "bonds_angstrom": {"N65": 1.757, "N16": 1.779, "N30": 1.784}, "bond_angles_degrees": [101, 105, 120], "iao_charge": 0.86, "parts_of_PBEsol's_shift_eV": {"initial_state": -1.93, "final_state": -0.62}, "parts_of_PBEsol's_change_eV": {"final_state": -0.54}, "size_check_eV": -0.04}, {"atom": "N7", "which": "4.8 Å from the defect's centre", "place": "5.0 Å into the amorphous Si₃N₄ from interface 1", "bonds_angstrom": {"Si90": 1.745, "Si173": 1.748, "Si174": 1.759}, "bond_angles_degrees": [107, 117, 127], "iao_charge": -1.11, "parts_of_PBEsol's_shift_eV": {"initial_state": -1.01, "final_state": -0.03}, "parts_of_PBEsol's_change_eV": {"initial_state": -1.29, "final_state": 0.03}, "size_check_eV": 0.34}, {"atom": "N11", "which": "2.9 Å from the defect's centre", "place": "6.3 Å into the amorphous Si₃N₄ from interface 1", "bonds_angstrom": {"Si142": 1.681, "Si118": 1.707, "Si178": 1.864}, "bond_angles_degrees": [118, 119, 121], "iao_charge": -1.12, "parts_of_PBEsol's_shift_eV": {"initial_state": -1.9, "final_state": -0.24}, "parts_of_PBEsol's_change_eV": {"final_state": -0.31}, "size_check_eV": -0.09}], "near_atoms_angstrom": {"Si165": [-0.42, -0.81, -1.12], "Si118": [-0.24, -1.0, 1.4], "Si134": [1.57, 0.77, 0.25], "N30": [1.15, -0.01, 1.8], "N48": [0.58], "N16": [2.5, 0.02], "N11": [0.4, -2.58, 1.28], "N24": [-0.33, -0.18, -3.03], "N54": [-1.97, -1.72, -1.57], "N53": [2.7, -0.55], "H87": [1.6, -0.43, -2.7], "N27": [-0.75], "Si136": [0.08, 3.03, -1.12], "N2": [-2.35, 1.57, 1.73], "Si178": [1.61, -2.98, -0.07], "N65": [3.32, 0.62, 0.28], "Si115": [-1.47, 2.93, 1.16], "N7": [2.33, 3.37]}}], "agreement_of_the_functionals_on_the_changes": {"margin": 0.1, "all methods": {"on_each_atom's_sign": {"agree": 9, "disagree": 0}, "on_each_pair's_order": {"agree": 35, "disagree": 0, "too_close_to_tell": 1}}, "r²SCAN against HSE06": {"on_each_atom's_sign": {"agree": 9, "disagree": 0}, "on_each_pair's_order": {"agree": 35, "disagree": 0, "too_close_to_tell": 1}, "mean_difference": -0.00667, "mean_absolute_difference_as_percent_of_the_mean_size": 2.7, "mean_absolute_difference_in_changes_between_atoms_as_percent_of_their_mean_size": 2.8}, "PBEsol against HSE06": {"on_each_atom's_sign": {"agree": 9, "disagree": 0}, "on_each_pair's_order": {"agree": 35, "disagree": 0, "too_close_to_tell": 1}, "mean_difference": 0.0367, "mean_absolute_difference_as_percent_of_the_mean_size": 9.1, "mean_absolute_difference_in_changes_between_atoms_as_percent_of_their_mean_size": 9.3}}, "median minutes for one hole on 32 CPUs, with each functional starting from the last one's orbitals": {"PBEsol": 3.3, "r²SCAN": 4.2, "HSE06": 17.3}, "run_times": ["single points of the ground state in VASP, in PBEsol, then r²SCAN, then HSE06, 4 runs (263 to 264 atoms): 1,528 to 3,114 s each on 32 vCPUs (AMD EPYC, Intel Xeon).", "single points with a core hole in VASP, in PBEsol, then r²SCAN, then HSE06, 20 runs (263 to 264 atoms): 979 to 2,682 s each on 32 vCPUs (AMD EPYC, Intel Xeon).", "single points with a core hole in VASP, in PBEsol, then r²SCAN (263 atoms): 505 s on 32 vCPUs (AMD EPYC)."]}